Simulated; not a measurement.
{"formula": "TaMo", "space_group": "Cmmm", "property": "electric field gradients and quadrupole couplings", "method": {"name": "r²SCAN", "program": "dft", "known_error": "In our tests on 74 crystals, 83 quadrupole couplings of various elements lay typically 10% from the measured ones, and within 25% four times in five, though small ones can be far off."}, "notes": ["The gradients are for atoms at rest. Vzz is the tensor's principal value of largest size. A coupling is the size of eQVzz/h, for the isotope's tabulated quadrupole moment Q (Stone, IAEA, INDC(NDS)-0833, 2021).", "Spin–orbit coupling is left out, which can move the gradients at and beside Ta. In our tests it moved some heavy elements' by next to nothing, and Bi's in Bi₂Se₃ by over half."], "caution": "Some of these results are doubtful; see the notes after them.", "values": {"sites": {"Ta": {"Vzz_1e21_V_per_m2": 3.32, "asymmetry": 0.91, "isotope": "181Ta", "quadrupole_coupling_size_MHz": 255, "highest_NQR_line_MHz": 49.7}, "Mo": {"Vzz_1e21_V_per_m2": -1.66, "asymmetry": 0.35, "Vzz_axis": "along b", "isotope": "95Mo", "quadrupole_coupling_size_MHz": 0.881, "highest_NQR_line_MHz": 0.258}}}, "structure": {"cell": {"a": 3.221, "b": 4.661, "c": 4.447}, "sites": [["Ta", "2a", 0, 0, 0], ["Mo", "2c", 0.5, 0, 0.5]], "relaxed_in": "r²SCAN", "starting_structure": "a calculated one from the Materials Project"}, "ground_state": {"method": "r²SCAN", "program": "dft", "energy_above_hull_meV_per_atom": 94, "magnetic_order": "none"}, "notes_on_the_results": {"notes": ["At Mo, a coarser mesh of k-points changes the gradient by 5%.", "By Löwdin's projections, Mo's d orbitals hold 5.31 electrons, and dxy + dx²−y² − (dxz + dyz)/2 − dz² is +0.15, with z along the axis of Vzz. These counts move charge from anions to cations, so they compare only between sites with like neighbours, and to about 0.03 electron. A positive imbalance makes Vzz more positive, but uneven p orbitals, which aren't counted, often outweigh it.", "At Ta, a coarser mesh of k-points may change the gradient by up to a quarter, or by 0.04 × 10²¹ V/m² where it is small.", "Where the asymmetry is near 1, Vzz's sign and axis say little.", "The remaining notes are on the crystal's structure and ground state.", "The crystal lies 94 meV per atom above another structure of this formula, one from OQMD in space group Pm-3m."]}, "run_times": {"this_property": ["r²SCAN single point with electric field gradients (2 atoms, 29,952 k-points): 13 s on 16 vCPUs (AMD EPYC).", "r²SCAN single point with electric field gradients (2 atoms, 11,250 k-points): 17 s on 4 vCPUs (AMD EPYC).", "r²SCAN single point (2 atoms, 6,272 k-points): 16 s on 4 vCPUs (AMD EPYC).", "Together these used 5.7 vCPU-minutes."]}}